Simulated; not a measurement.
{"formula": "ZrCu2", "space_group": "P6/mmm", "property": "orbital make-up of the electronic states", "method": {"name": "r²SCAN, with Löwdin's projections of the states", "program": "our DFT code", "known_error": "In our tests on 61 crystals, our DFT code and VASP agreed within 0.05 eV on a centre and 1 point on a share nine times in ten, but another choice of orbitals often changes a share by 10 to 60% of itself, and typically moves a centre by 0.1 eV, or by 0.3 for an early metal's d and 0.7 for a metal's p."}, "notes": ["Our DFT code projects the states on free atoms' orbitals, made orthogonal by Löwdin's method, and our own script averages over energy, so counts and shares are approximate.", "A shell's centre is the mean energy of the middle 80% of its filled states, over all its element's atoms, and its marks are the means around their 10% and 90% points. Its count includes its share of the bonds, so a formally empty shell has one too.", "Energies are from the Fermi level, and states are counted down to −12 eV, or −17 for Zr 4d. A shell may have gaps between its marks, so its centre is a mean and needn't be a level. Weight in a distant band can pull a mark far out, and the centre too.", "Densities of states are of both spins, and are converged to about 5%, except beside narrow peaks and in dips. Those at the Fermi level are averaged over about 0.1 eV, so beside a steep edge they take in its tail.", "The rest of the states lies in shells that aren't named, such as most elements' outer s, or in no orbital, as between the atoms. Most metals' empty p shells aren't projected on, so their neighbours' counts and shares take in part of that weight."], "structure": {"cell": {"a": 4.262, "c": 2.885}, "sites": [["Zr", "1a", 0, 0, 0], ["Cu", "2d", "1/3", "2/3", 0.5]], "relaxed_in": "r²SCAN", "starting_structure": "a calculated one from the Alexandria database"}, "values": {"filled_shells": {"Zr 4d": {"electrons_per_atom": 3.4, "centre_eV": -2.17, "lower_mark_eV": -4.9, "upper_mark_eV": -0.3}, "Cu 3d": {"electrons_per_atom": 9.7, "centre_eV": -3.28, "lower_mark_eV": -4.2, "upper_mark_eV": -2.3}}, "states_at_the_fermi_level_per_eV_per_atom": 0.43, "mean_states_per_eV_per_atom_in_ranges_from_the_fermi_level": {"−1.5 to 0 eV": 0.6, "−0.3 to 0 eV": 0.5, "0 to 0.3 eV": 0.49, "0 to 1.5 eV": 0.59}, "shares_at_the_fermi_level_percent": {"Zr 4d": 68, "Cu 3d": 12, "the rest": 20}, "states_at_the_fermi_level_per_eV_per_atom_of_its_element": {"Zr 4d": 0.88, "Cu 3d": 0.075}}, "ground_state": {"method": "r²SCAN", "program": "our DFT code", "energy_above_hull_meV_per_atom": 22, "magnetic_order": "none"}, "notes_on_the_results": {"notes": ["Within 1.5 eV of the Fermi level the density of states, per eV and atom and averaged over about 0.1 eV, is highest (0.92) at −0.60 eV. It stays above half of that from −1.18 to −0.12 eV. Within 1.5 eV of the Fermi level it is lowest (0.36) at −1.35 eV."]}, "run_times": {"this_property": ["Our DFT code, r²SCAN single point with density of states (3 atoms, 1,200 k-points, 7,452-point k-mesh for the density of states): 15 s on 4 vCPUs (AMD EPYC)."]}}